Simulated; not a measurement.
{"material": "TiCr₂ on Ge(110)", "family": "metallic compounds on silicon and germanium", "design": {"semiconductor": "Ge", "face": "(110)", "contact": "TiCr2"}, "name": "TiCr₂ on Ge(110)", "semiconductor": "Ge", "semiconductor_face": "(110)", "contact": "TiCr2", "contact_structure": "relaxed from COD 1525361", "contact_space_group": "P6_3/mmc", "spin": "none, so any magnetic order is left out", "terminating_element": null, "segregated_element": null, "method": "Periodic cells of alternating semiconductor and contact, each with two interfaces and its own orientation of the contact, which takes the strain. The learned potential PET-MAD chose each cell's endings and arrangement. Our DFT code then relaxed all but the semiconductor's middle in r²SCAN (PAW, 480 eV). A barrier joins r²SCAN's Fermi level to the bulk's HSE06 band edges through the electrostatic potential in that middle, with spin–orbit coupling in the valence edge. It and the interface energy are means of the cell's two interfaces. The interface energy is against the bulk semiconductor and the strained contact, whose strain energy is the learned potential's, at the chemical potentials given, which are in the middle of any range that is left free, and against the pure element for any added atoms. That with no reservoir has each cell at the potentials that favour it least, of those that the two crystals allow. A relaxation has settled once its forces are under 0.12 eV/Å and the next step promises under 0.03 eV, or once they are under 0.35 eV/Å and two steps have gained under 0.03 eV.", "check_against_measurements": {"summary": "This method failed its comparison with measurements on such contacts. Against published barriers of 12 compound contacts on Si and Ge, half of them sputtered nitrides and most with one reading, it was 0.30 eV off (root mean square). The difference between two contacts was 0.36 eV off, which is worse than the 0.26 eV of predicting none, and had the right sign in only 7 of 18 pairs that differ by 0.2 eV or more. Three of the nitrides, including the worst miss, had an amorphous layer at the interface, which the calculation lacks, but it fails without them too. SiGe and interface energies are unchecked. So these values are this method's, and aren't known to be a real contact's.", "properties": {}}, "known_limit": "In the comparison with measurements, six of the seven contacts on Ge whose electron barriers were calculated under 0.35 eV measure 0.49 to 0.60 eV. So a low calculated electron barrier on Ge, or a high one for holes, is probably not a real contact's.", "notes": ["every interface is clean and at 0 K; the search lets the outer 3 to 4 Å of each crystal mix, which for a reactive metal can take up most or all of the contact, as that may be only 11 Å thick", "the search is short and can miss the lowest arrangement, and the barriers have no image lowering or band bending", "the k-mesh is shifted to leave out the zone's centre, so states at a band's very edge aren't sampled; a negative barrier means that the Fermi level lies in the band, and its size is rough", "VASP supplied the band edges' small steps from the k-mesh to the true extrema, and the spin–orbit shift"], "caution": "Some of these results are doubtful; see the notes after them.", "electron_barrier_eV": 0.48, "hole_barrier_eV": 0.18, "hse06_band_gap_eV": 0.65, "interface_energy_J_per_m2": 0.55, "interface_energy_with_no_reservoir_J_per_m2": 0.63, "values_are": "means over the cells", "cells_without_a_result": 0, "barrier_standard_error_eV": 0.14, "barrier_standard_error_is": "from the 0.14 eV by which such a contact's cells usually scatter", "chemical_potentials_against_the_elements_eV": {"Ge": 0.0, "Ti": -0.12, "Cr": -0.06}, "cells": [{"contact_face": "(0001)", "contact_strains_percent": [-4.5, -6.5], "area_angstrom2": 91.1, "formula": "Cr61Ge100Ti38", "electron_barrier_eV": 0.48, "hole_barrier_eV": 0.18, "interface_energy_J_per_m2": 0.55, "rough_electron_barriers_at_the_semiconductors_upper_and_lower_faces_from_the_field_in_its_middle_eV": [0.6, 0.35], "depth_of_the_deepest_atom_whose_bonding_differs_from_the_bulks_angstrom": 3.9, "k_mesh": [4, 2, 1], "largest_force_eV_per_angstrom": 0.063, "relaxation_settled": true, "thickest_mixed_layer_angstrom": 2.5, "contact_atoms": 99, "contact_atoms_over_3.6_angstrom_from_the_semiconductors": 60, "structure_from_the_learned_potential": {"lattice_angstrom": [[-8.027, 0.0, 0.0], [-4.013, -11.351, 0.0], [-1.521, -5.272, 37.934]], "species": ["Ti", "Ti", "Ti", "Ti", "Ti", "Cr", "Cr", "Cr", "Cr", "Cr", "Cr", "Cr", "Cr", "Cr", "Cr", "Cr", "Cr", "Cr", "Cr", "Cr", "Ti", "Ti", "Ti", "Ti", "Ti", "Ge", "Ge", "Ge", "Ge", "Ge", "Ge", "Ge", "Ge", "Cr", "Ti", "Ge", "Ge", "Ge", "Ge", "Ge", "Ge", "Ge", "Ge", "Ge", "Ge", "Ge", "Ge", "Ge", "Ge", "Ge", "Ge", "Ge", "Ge", "Ge", "Ge", "Ge", "Ge", "Ge", "Ge", "Ge", "Ge", "Ge", "Ge", "Ge", "Ge", "Ge", "Ge", "Ge", "Ge", "Ge", "Ge", "Ge", "Ge", "Ge", "Ge", "Ge", "Ge", "Ge", "Ge", "Ge", "Ge", "Ge", "Ge", "Ge", "Ge", "Ge", "Ge", "Ge", "Ge", "Ge", "Ge", "Ge", "Ge", "Ge", "Ge", "Ge", "Ge", "Ge", "Ge", "Ge", "Ge", "Ge", "Ge", "Ge", "Ge", "Ge", "Ge", "Ge", "Ge", "Ge", "Ge", "Ge", "Ge", "Ge", "Ge", "Ge", "Ti", "Ti", "Ge", "Ge", "Ge", "Ge", "Ge", "Ge", "Ge", "Ge", "Ge", "Ge", "Ge", "Ti", "Ti", "Ti", "Ti", "Ti", "Cr", "Cr", "Cr", "Cr", "Cr", "Ti", "Ti", "Ti", "Ti", "Ti", "Cr", "Cr", "Cr", "Cr", "Cr", "Cr", "Cr", "Cr", "Cr", "Cr", "Cr", "Cr", "Cr", "Cr", "Cr", "Ti", "Ti", "Ti", "Ti", "Ti", "Cr", "Cr", "Cr", "Cr", "Cr", "Ti", "Ti", "Ti", "Ti", "Ti", "Cr", "Cr", "Cr", "Cr", "Cr", "Cr", "Cr", "Cr", "Cr", "Cr", "Cr", "Cr", "Cr", "Cr", "Cr", "Ti", "Ti", "Ti", "Ti", "Ti", "Cr", "Cr", "Cr", "Cr", "Cr"], "cartesian_positions_angstrom": [[-3.136, -2.163, -16.092], [-7.177, -4.427, -16.046], [-7.134, -8.961, -16.047], [-11.132, -11.244, -16.06], [-3.137, -6.711, -16.037], [-5.129, -1.037, -14.577], [-3.178, -4.45, -14.56], [-9.194, -3.32, -14.544], [-5.132, -7.821, -14.538], [-5.194, -3.282, -14.544], [-5.186, -5.573, -14.524], [-7.077, -11.228, -14.541], [-11.1, -8.991, -14.506], [-7.147, -2.162, -14.521], [-7.166, -6.671, -14.495], [-1.108, -1.012, -14.515], [-9.154, -7.837, -14.496], [-5.098, -10.12, -14.512], [-9.121, -10.094, -14.498], [-9.196, -5.554, -14.456], [-3.176, -2.195, -13.13], [-7.05, -8.924, -12.975], [-7.071, 0.03, -12.957], [-7.167, -4.366, -12.944], [-3.22, -6.713, -12.92], [-8.328, -11.294, -12.419], [-2.05, -4.367, -12.354], [-4.403, -9.01, -12.361], [-5.824, -6.654, -12.351], [-8.594, -2.179, -12.338], [-5.713, -2.183, -12.3], [-9.732, -8.965, -12.256], [-8.546, -6.681, -12.227], [-4.628, -4.41, -12.234], [-5.755, -11.258, -12.008], [-3.806, -6.009, -10.247], [-5.926, -4.369, -10.158], [-12.01, -11.253, -10.117], [-6.138, -9.594, -10.099], [-8.005, -5.701, -9.972], [-9.967, -9.899, -9.955], [-7.923, -11.314, -9.901], [-2.026, -4.38, -9.848], [-6.029, -2.904, -8.11], [-7.986, -1.376, -8.097], [-4.047, -7.072, -8.045], [-1.97, -2.78, -8.004], [-4.031, -1.49, -7.993], [-8.043, -7.112, -7.984], [-6.03, -8.464, -7.968], [-10.064, -8.468, -7.98], [-10.033, -9.932, -6.02], [-6.02, -9.932, -6.02], [-6.02, -4.257, -6.02], [-2.007, -4.257, -6.02], [-8.027, -5.676, -6.02], [-4.013, -5.676, -6.02], [-8.027, -11.351, -6.02], [-4.013, -11.351, -6.02], [-8.027, -7.095, -4.013], [-4.013, -7.095, -4.013], [-4.013, -1.419, -4.013], [-8.027, -1.419, -4.013], [-6.02, -2.838, -4.013], [-2.007, -2.838, -4.013], [-6.02, -8.514, -4.013], [-10.033, -8.514, -4.013], [-6.02, -4.257, -2.007], [-2.007, -4.257, -2.007], [-6.02, -9.932, -2.007], [-10.033, -9.932, -2.007], [-8.027, -11.351, -2.007], [-4.013, -11.351, -2.007], [-4.013, -5.676, -2.007], [-8.027, -5.676, -2.007], [-4.013, -1.419, 0.0], [-8.027, -1.419, 0.0], [-4.013, -7.095, 0.0], [-8.027, -7.095, 0.0], [-6.02, -8.514, 0.0], [-10.033, -8.514, 0.0], [-2.007, -2.838, 0.0], [-6.02, -2.838, 0.0], [-6.02, -9.932, 2.007], [-10.033, -9.932, 2.007], [-2.007, -4.257, 2.007], [-6.02, -4.257, 2.007], [-4.013, -5.676, 2.007], [-8.027, -5.676, 2.007], [-4.013, -11.351, 2.007], [-8.027, -11.351, 2.007], [-4.013, -7.095, 4.013], [-8.027, -7.095, 4.013], [-8.027, -1.419, 4.013], [-4.013, -1.419, 4.013], [-2.007, -2.838, 4.013], [-6.02, -2.838, 4.013], [-10.033, -8.514, 4.013], [-6.02, -8.514, 4.013], [-2.007, -4.257, 6.02], [-6.02, -4.257, 6.02], [-10.033, -9.932, 6.02], [-6.02, -9.932, 6.02], [-4.013, -11.351, 6.02], [-8.027, -11.351, 6.02], [-8.027, -5.676, 6.02], [-4.013, -5.676, 6.02], [-8.25, -1.616, 7.845], [-3.925, -7.164, 8.022], [-6.115, -2.849, 8.028], [-6.009, -8.566, 8.151], [-4.221, -1.238, 8.18], [-7.928, -6.98, 8.203], [-9.88, -8.614, 8.222], [-2.272, -2.969, 8.27], [-11.448, -10.889, 8.964], [-6.135, -11.106, 9.007], [-9.187, -10.992, 10.185], [-3.888, -5.597, 9.976], [-5.872, -4.091, 10.176], [-4.847, -9.826, 10.791], [-7.832, -5.773, 10.66], [-1.725, -4.194, 10.748], [-1.508, -1.503, 11.002], [-9.444, -8.543, 11.074], [-7.275, -9.808, 11.183], [-7.222, -0.666, 11.249], [-4.766, -2.175, 11.316], [-4.508, -7.419, 11.552], [-7.342, -2.958, 12.574], [-11.236, -9.661, 12.779], [-7.283, -7.467, 12.691], [-3.403, -5.17, 12.695], [-3.281, -0.606, 12.769], [-6.041, -5.237, 12.864], [-2.058, -2.936, 12.897], [-10.084, -7.367, 13.011], [-5.855, -9.622, 13.124], [-5.845, -0.663, 13.104], [-8.714, -5.177, 13.568], [-8.608, -9.691, 13.684], [-0.597, -0.627, 13.668], [-4.67, -2.912, 13.817], [-4.651, -7.414, 14.005], [-6.709, -4.041, 15.089], [-8.66, -2.915, 15.096], [-8.656, -7.418, 15.154], [-6.714, -6.298, 15.154], [-2.649, -4.039, 15.156], [-6.623, -10.862, 15.205], [-2.624, -1.753, 15.179], [-10.634, -10.836, 15.214], [-6.686, -1.807, 15.178], [-4.597, -0.616, 15.221], [-10.636, -8.585, 15.24], [-4.663, -5.15, 15.211], [-2.639, -6.261, 15.21], [-4.581, -9.731, 15.258], [-6.677, -8.55, 15.242], [-8.647, -9.705, 16.76], [-4.654, -7.431, 16.817], [-8.671, -5.157, 16.704], [-4.662, -2.902, 16.752], [-0.622, -0.65, 16.741], [-5.977, -0.634, 17.256], [-5.978, -9.718, 17.268], [-9.995, -7.436, 17.263], [-6.0, -5.163, 17.23], [-1.97, -2.897, 17.226], [-11.326, -9.721, 17.786], [-7.332, -7.427, 17.758], [-3.299, -5.154, 17.763], [-7.322, -2.905, 17.736], [-3.3, -0.632, 17.771], [-9.326, -8.591, 19.318], [-5.305, -6.311, 19.311], [-9.312, -4.035, 19.301], [-5.308, -1.779, 19.316], [-5.305, -10.873, 19.316], [-9.322, -10.834, 19.331], [-5.312, -8.556, 19.317], [-9.319, -6.275, 19.304], [-5.305, -4.011, 19.311], [-1.29, -1.755, 19.314], [-7.354, -9.707, 19.32], [-3.338, -7.433, 19.323], [-7.342, -5.158, 19.296], [-3.334, -2.89, 19.312], [-7.343, -0.638, 19.327], [-11.344, -9.719, 20.859], [-7.331, -7.435, 20.837], [-3.289, -5.153, 20.847], [-7.307, -2.895, 20.869], [-3.311, -0.62, 20.859], [-5.994, -0.623, 21.409], [-6.005, -9.708, 21.365], [-10.007, -7.433, 21.371], [-5.972, -5.158, 21.372], [-1.959, -2.892, 21.386]]}, "structure_relaxed_in_r2scan": {"lattice_angstrom": [[-8.027, 0.0, 0.0], [-4.013, -11.351, 0.0], [-1.492, -5.289, 37.939]], "species": ["Ti", "Ti", "Ti", "Ti", "Ti", "Cr", "Cr", "Cr", "Cr", "Cr", "Cr", "Cr", "Cr", "Cr", "Cr", "Cr", "Cr", "Cr", "Cr", "Cr", "Ti", "Ti", "Ti", "Ti", "Ti", "Ge", "Ge", "Ge", "Ge", "Ge", "Ge", "Ge", "Ge", "Cr", "Ti", "Ge", "Ge", "Ge", "Ge", "Ge", "Ge", "Ge", "Ge", "Ge", "Ge", "Ge", "Ge", "Ge", "Ge", "Ge", "Ge", "Ge", "Ge", "Ge", "Ge", "Ge", "Ge", "Ge", "Ge", "Ge", "Ge", "Ge", "Ge", "Ge", "Ge", "Ge", "Ge", "Ge", "Ge", "Ge", "Ge", "Ge", "Ge", "Ge", "Ge", "Ge", "Ge", "Ge", "Ge", "Ge", "Ge", "Ge", "Ge", "Ge", "Ge", "Ge", "Ge", "Ge", "Ge", "Ge", "Ge", "Ge", "Ge", "Ge", "Ge", "Ge", "Ge", "Ge", "Ge", "Ge", "Ge", "Ge", "Ge", "Ge", "Ge", "Ge", "Ge", "Ge", "Ge", "Ge", "Ge", "Ge", "Ge", "Ge", "Ge", "Ge", "Ti", "Ti", "Ge", "Ge", "Ge", "Ge", "Ge", "Ge", "Ge", "Ge", "Ge", "Ge", "Ge", "Ti", "Ti", "Ti", "Ti", "Ti", "Cr", "Cr", "Cr", "Cr", "Cr", "Ti", "Ti", "Ti", "Ti", "Ti", "Cr", "Cr", "Cr", "Cr", "Cr", "Cr", "Cr", "Cr", "Cr", "Cr", "Cr", "Cr", "Cr", "Cr", "Cr", "Ti", "Ti", "Ti", "Ti", "Ti", "Cr", "Cr", "Cr", "Cr", "Cr", "Ti", "Ti", "Ti", "Ti", "Ti", "Cr", "Cr", "Cr", "Cr", "Cr", "Cr", "Cr", "Cr", "Cr", "Cr", "Cr", "Cr", "Cr", "Cr", "Cr", "Ti", "Ti", "Ti", "Ti", "Ti", "Cr", "Cr", "Cr", "Cr", "Cr"], "cartesian_positions_angstrom": [[-3.163, -2.16, -16.062], [-7.215, -4.408, -16.013], [-7.159, -8.953, -16.028], [-11.146, -11.236, -16.014], [-3.173, -6.699, -16.018], [-5.114, -1.037, -14.549], [-3.232, -4.441, -14.524], [-9.276, -3.301, -14.488], [-5.155, -7.819, -14.535], [-5.222, -3.277, -14.518], [-5.207, -5.551, -14.471], [-7.08, -11.225, -14.486], [-11.118, -8.989, -14.494], [-7.172, -2.162, -14.464], [-7.205, -6.644, -14.473], [-1.123, -0.998, -14.46], [-9.192, -7.824, -14.486], [-5.134, -10.12, -14.481], [-9.145, -10.06, -14.467], [-9.251, -5.548, -14.405], [-3.202, -2.184, -13.091], [-7.109, -8.911, -12.993], [-7.051, 0.045, -12.942], [-7.236, -4.359, -12.929], [-3.233, -6.71, -12.918], [-8.37, -11.284, -12.382], [-2.128, -4.343, -12.281], [-4.442, -8.984, -12.366], [-5.853, -6.696, -12.34], [-8.619, -2.167, -12.244], [-5.741, -2.223, -12.237], [-9.755, -8.898, -12.198], [-8.557, -6.695, -12.174], [-4.686, -4.475, -12.299], [-5.76, -11.216, -12.082], [-3.787, -5.954, -10.25], [-5.901, -4.352, -10.137], [-11.972, -11.336, -10.151], [-6.045, -9.706, -10.048], [-7.962, -5.681, -9.933], [-9.971, -9.917, -9.941], [-7.925, -11.272, -9.871], [-1.973, -4.394, -9.782], [-6.017, -2.9, -8.098], [-7.971, -1.375, -8.09], [-4.049, -7.053, -8.055], [-1.957, -2.772, -7.989], [-4.021, -1.48, -8.002], [-8.014, -7.138, -7.981], [-6.0, -8.491, -7.968], [-10.067, -8.463, -7.98], [-10.033, -9.932, -6.02], [-6.02, -9.932, -6.02], [-6.02, -4.257, -6.02], [-2.007, -4.257, -6.02], [-8.027, -5.676, -6.02], [-4.013, -5.676, -6.02], [-8.027, -11.351, -6.02], [-4.013, -11.351, -6.02], [-8.027, -7.095, -4.013], [-4.013, -7.095, -4.013], [-4.013, -1.419, -4.013], [-8.027, -1.419, -4.013], [-6.02, -2.838, -4.013], [-2.007, -2.838, -4.013], [-6.02, -8.514, -4.013], [-10.033, -8.514, -4.013], [-6.02, -4.257, -2.007], [-2.007, -4.257, -2.007], [-6.02, -9.932, -2.007], [-10.033, -9.932, -2.007], [-8.027, -11.351, -2.007], [-4.013, -11.351, -2.007], [-4.013, -5.676, -2.007], [-8.027, -5.676, -2.007], [-4.013, -1.419, 0.0], [-8.027, -1.419, 0.0], [-4.013, -7.095, 0.0], [-8.027, -7.095, 0.0], [-6.02, -8.514, 0.0], [-10.033, -8.514, 0.0], [-2.007, -2.838, 0.0], [-6.02, -2.838, 0.0], [-6.02, -9.932, 2.007], [-10.033, -9.932, 2.007], [-2.007, -4.257, 2.007], [-6.02, -4.257, 2.007], [-4.013, -5.676, 2.007], [-8.027, -5.676, 2.007], [-4.013, -11.351, 2.007], [-8.027, -11.351, 2.007], [-4.013, -7.095, 4.013], [-8.027, -7.095, 4.013], [-8.027, -1.419, 4.013], [-4.013, -1.419, 4.013], [-2.007, -2.838, 4.013], [-6.02, -2.838, 4.013], [-10.033, -8.514, 4.013], [-6.02, -8.514, 4.013], [-2.007, -4.257, 6.02], [-6.02, -4.257, 6.02], [-10.033, -9.932, 6.02], [-6.02, -9.932, 6.02], [-4.013, -11.351, 6.02], [-8.027, -11.351, 6.02], [-8.027, -5.676, 6.02], [-4.013, -5.676, 6.02], [-8.238, -1.642, 7.828], [-3.884, -7.19, 7.989], [-6.086, -2.857, 8.034], [-5.973, -8.563, 8.137], [-4.229, -1.215, 8.182], [-7.904, -6.987, 8.196], [-9.841, -8.635, 8.222], [-2.265, -2.96, 8.275], [-11.498, -10.941, 8.983], [-6.158, -11.11, 9.037], [-9.228, -10.898, 10.126], [-3.838, -5.563, 9.89], [-5.795, -4.059, 10.212], [-4.852, -9.679, 10.719], [-7.775, -5.737, 10.648], [-1.68, -4.167, 10.763], [-1.486, -1.488, 11.044], [-9.41, -8.539, 11.149], [-7.27, -9.84, 11.194], [-7.214, -0.593, 11.311], [-4.835, -2.035, 11.29], [-4.481, -7.338, 11.533], [-7.34, -2.928, 12.622], [-11.27, -9.625, 12.815], [-7.272, -7.454, 12.726], [-3.412, -5.143, 12.66], [-3.286, -0.59, 12.801], [-6.065, -5.253, 12.815], [-2.057, -2.925, 12.93], [-10.099, -7.309, 13.026], [-5.839, -9.611, 13.097], [-5.847, -0.636, 13.185], [-8.705, -5.174, 13.549], [-8.627, -9.676, 13.705], [-0.602, -0.609, 13.713], [-4.675, -2.921, 13.783], [-4.667, -7.397, 13.98], [-6.696, -4.045, 15.078], [-8.668, -2.91, 15.103], [-8.658, -7.416, 15.161], [-6.707, -6.292, 15.162], [-2.652, -4.03, 15.123], [-6.632, -10.84, 15.208], [-2.639, -1.742, 15.184], [-10.648, -10.817, 15.231], [-6.688, -1.804, 15.19], [-4.606, -0.616, 15.232], [-10.65, -8.563, 15.25], [-4.656, -5.142, 15.199], [-2.645, -6.257, 15.183], [-4.593, -9.712, 15.258], [-6.676, -8.548, 15.231], [-8.657, -9.703, 16.782], [-4.657, -7.422, 16.821], [-8.672, -5.156, 16.715], [-4.661, -2.903, 16.753], [-0.632, -0.639, 16.76], [-5.984, -0.637, 17.284], [-5.982, -9.71, 17.285], [-9.994, -7.43, 17.276], [-5.996, -5.161, 17.234], [-1.971, -2.894, 17.232], [-11.329, -9.716, 17.802], [-7.328, -7.424, 17.774], [-3.293, -5.153, 17.766], [-7.319, -2.906, 17.748], [-3.302, -0.634, 17.782], [-9.325, -8.593, 19.353], [-5.296, -6.316, 19.327], [-9.299, -4.055, 19.324], [-5.299, -1.787, 19.339], [-5.304, -10.879, 19.341], [-9.321, -10.828, 19.36], [-5.307, -8.552, 19.332], [-9.305, -6.272, 19.324], [-5.292, -4.007, 19.332], [-1.281, -1.751, 19.334], [-7.359, -9.708, 19.345], [-3.331, -7.433, 19.342], [-7.332, -5.154, 19.32], [-3.327, -2.899, 19.326], [-7.345, -0.642, 19.354], [-11.349, -9.72, 20.896], [-7.329, -7.438, 20.873], [-3.284, -5.166, 20.879], [-7.304, -2.9, 20.894], [-3.31, -0.622, 20.889], [-5.999, -0.626, 21.455], [-6.011, -9.711, 21.381], [-10.006, -7.428, 21.421], [-5.965, -5.17, 21.408], [-1.963, -2.901, 21.401]]}}], "notes_on_the_results": {"notes": ["in its cell the two crystals have mixed, so the interface isn't abrupt: the barrier there is that of the mixed layer found, and not of the contact's own crystal and face, and the interface energy includes the heat of that reaction, as far as this thin cell and short search let it go", "the search could add or remove atoms at the chemical potentials given, as if from a reservoir, and the interface energy includes what that gained; had the two crystals been their only source, with pure elements left over, the same cells would give 0.63 J/m², or less if those elements reacted in turn"]}, "run_times": ["structure search with the learned potential PET-MAD (199 atoms): 1,093 s on 16 vCPUs (Intel Xeon).", "r²SCAN relaxation in our DFT code (199 atoms): 298 s on 60 vCPUs (Intel Xeon).", "r²SCAN single point in our DFT code (199 atoms): 442 s on 60 vCPUs (AMD EPYC)."]}